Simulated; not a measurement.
{"formula": "BaYMn2O5", "space_group": "P4/mmm", "property": "magnetic moments under pressure", "method": {"name": "r²SCAN+U (U = 1.7 eV on Mn), from cells of slightly less and more volume with the shape and atoms relaxed, at 0 K", "program": "dft", "known_error": "In our tests of r²SCAN on three strongly magnetic metals, the net moment's fall with pressure was within 12% of the measured one in two of them, but three times too small in YFe₂, and in 29 crystals whose d ln m/d ln V was 1 or more, another meta-GGA found no magnetic order in half, and typically differed by a factor of two in the rest."}, "notes": ["The remaining notes are on the crystal's structure and ground state.", "A measured crystal that otherwise matches it is reported with a distortion to a lower symmetry, which the calculated one lacks.", "r²SCAN+U can choose the wrong magnetic order, or give one to a crystal that really has none."], "caution": "The crystal's structure or ground state is in some doubt; see the notes after the results.", "structure": {"cell": {"a": 3.933, "c": 7.602}, "sites": [["Ba", "1a", 0, 0, 0], ["Y", "1b", 0, 0, 0.5], ["Mn", "2h", 0.5, 0.5, 0.2679], ["O", "1c", 0.5, 0.5, 0], ["O", "4i", 0, 0.5, 0.3153]], "relaxed_in": "r²SCAN+U (U = 1.7 eV on Mn)", "starting_structure": "a calculated one from the Materials Project"}, "values": {"log_moment_slope_with_log_volume": 0.24, "hydrostatic_bulk_modulus_GPa": 129}, "ground_state": {"method": "r²SCAN+U", "program": "dft", "energy_above_hull_meV_per_atom": 0, "magnetic_order": "antiferromagnetic", "kind_of_order_is_decided_in_this_method": false}, "notes_on_the_results": {"notes": ["With 2% less and more volume (steps of 0.02 in ln V), and the shape and atoms relaxed, in the same magnetic order, the pressure changes by +2.68 and −2.49 GPa, which is a bulk modulus of 129 GPa. Each 1% of volume changes a by 0.22% and c by 0.57%.", "The integral of the spin density's size, which is 1.00 μB per atom, changes by −0.50% when squeezed and by +0.48% when stretched, so d ln m/d ln V is 0.24.", "The remaining notes are on the crystal's structure and ground state.", "The Mn ions lie on a symmetry axis and, by a rough count from the net moment, may have their d level partly filled, and no run started from a Jahn–Teller distortion that alternates from ion to ion. So r²SCAN+U could have missed a gap that needs such a distortion, or an order of the orbitals or charges.", "The crystal comes out as a metal with its U, which suits insulators: a U favours moments, and an order of charges or orbitals that would open a gap can be missed."]}, "run_times": {"this_property": ["r²SCAN+U relaxation in a fixed cell, 5 runs (9 atoms, 810 k-points, spin-polarised): from 21 s (2 steps) to 35 s (4 steps) on 16 vCPUs (AMD EPYC), summing to 2.1 min."]}}